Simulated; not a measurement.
{"formula": "La4GeN2", "space_group": "Cmcm", "property": "orbital make-up of the electronic states", "method": {"name": "r²SCAN, with Löwdin's projections of the states", "program": "our DFT code", "known_error": "In our tests on 61 crystals, our DFT code and VASP agreed within 0.05 eV on a centre and 1 point on a share nine times in ten, but another choice of orbitals often changes a share by 10 to 60% of itself, and typically moves a centre by 0.1 eV, or by 0.3 for an early metal's d and 0.7 for a metal's p."}, "notes": ["Our DFT code projects the states on free atoms' orbitals, made orthogonal by Löwdin's method, and our own script averages over energy, so counts and shares are approximate.", "A shell's centre is the mean energy of the middle 80% of its filled states, over all its element's atoms, and its marks are the means around their 10% and 90% points. Its count includes its share of the bonds, so a formally empty shell has one too.", "What a shell has below the lowest energy that is counted, as in the 2s bands of N, O and F, is left out, so its count can be short.", "Energies are from the Fermi level, and states are counted down to −12 eV, or −17 for Ge 4s. A shell may have gaps between its marks, so its centre is a mean and needn't be a level. Weight in a distant band can pull a mark far out, and the centre too.", "Densities of states are of both spins, and are converged to about 5%, except beside narrow peaks and in dips. Those at the Fermi level are averaged over about 0.1 eV, so beside a steep edge they take in its tail.", "The rest of the states lies in shells that aren't named, such as most elements' outer s, or in no orbital, as between the atoms. Most metals' empty p shells aren't projected on, so their neighbours' counts and shares take in part of that weight.", "The d shell of La is wide enough to take in part of the neighbours' states, so its weight in the filled states and at the Fermi level can be too high.", "The f shell of La is empty in the free atom, so its count is mixed in from other states, and its weight in the filled states and at the Fermi level depends much on the projection."], "structure": {"cell": {"a": 4.045, "b": 12.561, "c": 12.793}, "sites": [["La", "4a", 0, 0, 0], ["La", "4c", 0, 0.4227, 0.25], ["La", "8f", 0, 0.2691, 0.6095], ["Ge", "4c", 0, 0.0965, 0.25], ["N", "8f", 0, 0.3588, 0.0543]], "relaxed_in": "r²SCAN", "starting_structure": "a calculated one from the Alexandria database"}, "values": {"filled_shells": {"La 5d": {"electrons_per_atom": 1.8, "centre_eV": -2.03, "lower_mark_eV": -4.3, "upper_mark_eV": -0.2}, "La 4f": {"electrons_per_atom": 0.2, "centre_eV": -2.0, "lower_mark_eV": -3.4, "upper_mark_eV": -0.2}, "Ge 4s": {"electrons_per_atom": 1.3, "centre_eV": -7.75, "lower_mark_eV": -7.9, "upper_mark_eV": -7.2}, "Ge 4p": {"electrons_per_atom": 2.9, "centre_eV": -1.52, "lower_mark_eV": -2.6, "upper_mark_eV": -0.8}, "N 2p": {"electrons_per_atom": 3.9, "centre_eV": -2.85, "lower_mark_eV": -3.5, "upper_mark_eV": -1.9}}, "states_at_the_fermi_level_per_eV_per_atom": 0.53, "mean_states_per_eV_per_atom_in_ranges_from_the_fermi_level": {"−1.5 to 0 eV": 0.48, "−0.3 to 0 eV": 0.57, "0 to 0.3 eV": 0.63, "0 to 1.5 eV": 0.72}, "shares_at_the_fermi_level_percent": {"La 5d": 77, "La 4f": 8, "Ge 4p": 4, "N 2p": 4, "the rest": 7}, "states_at_the_fermi_level_per_eV_per_atom_of_its_element": {"La 5d": 0.71, "La 4f": 0.075, "Ge 4s": 0.009, "Ge 4p": 0.15, "N 2p": 0.072}}, "ground_state": {"method": "r²SCAN", "program": "our DFT code", "energy_above_hull_meV_per_atom": 66, "magnetic_order": "none"}, "notes_on_the_results": {"notes": ["Within 1.5 eV of the Fermi level the density of states, per eV and atom and averaged over about 0.1 eV, is highest (1.00) at +1.45 eV. Within 1.5 eV of the Fermi level it is lowest (0.13) at −0.75 eV."]}, "run_times": {"this_property": ["Our DFT code, r²SCAN single point with density of states (14 atoms, 243 k-points, 1,734-point k-mesh for the density of states): 83 s on 16 vCPUs (AMD EPYC)."]}}